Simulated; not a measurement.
{"formula": "BaCu(SO4)2", "space_group": "P-1", "property": "orbital make-up of the electronic states", "method": {"name": "r²SCAN+U (U = 3 eV on Cu), with Löwdin's projections of the states", "program": "our DFT code", "known_error": "In our tests on eleven compounds of Cr to Ni, VASP's U, which acts on other orbitals than our DFT code's, gave the d states 1 to 9 points more of the valence edge, in one made the lowest empty state another band's, and moved the d states' centre up by up to 0.4 eV and the anion's p down by up to 0.6 in the five where those were compared, while another choice of orbitals often changes a share by 10 to 60% of itself."}, "notes": ["Our DFT code projects the states on free atoms' orbitals, made orthogonal by Löwdin's method, and our own script averages over energy, so counts and shares are approximate.", "A shell's centre is the mean energy of the middle 80% of its filled states, over all its element's atoms, and its marks are the means around their 10% and 90% points. Its count includes its share of the bonds, so a formally empty shell has one too.", "What a shell has below the lowest energy that is counted, as in the 2s bands of N, O and F, is left out, so its count can be short.", "Energies are from the valence-band top, and states are counted down to −12 eV, or −17 for Ba 5p. A shell may have gaps between its marks, so its centre is a mean and needn't be a level. Weight in a distant band can pull a mark far out, and the centre too.", "The U lowers the filled states of the shell that it acts on and raises the empty ones, so these figures depend on its size.", "The shares of the highest filled and the lowest empty state are means over any states that are degenerate with them. Those within 0.3 eV can differ, since a flatter band nearby can outweigh that state.", "The rest of the states lies in shells that aren't named, such as most elements' outer s, or in no orbital, as between the atoms. Most metals' empty p shells aren't projected on, so their neighbours' counts and shares take in part of that weight.", "The empty d shell of Ba is projected on for the shares, and not for the counts.", "The d shell of Ba is wide enough to take in part of the neighbours' states, so its weight in the filled states can be too high.", "These states are calculated without spin–orbit coupling, which would split Ba 5p.", "The remaining notes are on the crystal's structure and ground state.", "In our tests on ten oxides and oxychlorides of divalent Cu, the gap in r²SCAN with a U missed measured ones by 0.4 eV on average, and was from 1.0 too narrow to 0.4 too wide.", "r²SCAN+U can choose the wrong magnetic order, or give one to a crystal that really has none.", "With a U, an order of the d orbitals can distort a crystal far more than it really does."], "caution": "The crystal's structure or ground state is in some doubt; see the notes after the results.", "values": {"filled_shells": {"Ba 5p": {"electrons_per_atom": 6.0, "centre_eV": -10.48, "lower_mark_eV": -10.6, "upper_mark_eV": -9.2}, "Cu 3d": {"electrons_per_atom": 9.1, "centre_eV": -3.13, "lower_mark_eV": -5.3, "upper_mark_eV": -1.2}, "S 3p": {"electrons_per_atom": 1.2, "centre_eV": -6.2, "lower_mark_eV": -7.2, "upper_mark_eV": -3.5}, "O 2p": {"electrons_per_atom": 4.9, "centre_eV": -2.98, "lower_mark_eV": -7.1, "upper_mark_eV": -0.5}}, "shares_within_0.3_eV_of_the_valence_band_top_percent": {"O 2p": 81, "Cu 3d": 16, "the rest": 2}, "shares_within_0.3_eV_of_the_conduction_band_bottom_percent": {"Cu 3d": 74, "O 2p": 19, "S 3p": 1, "the rest": 6}, "shares_of_the_highest_filled_state_percent": {"O 2p": 76, "Cu 3d": 22, "Ba 5d": 1, "the rest": 2}, "shares_of_the_lowest_empty_state_percent": {"Cu 3d": 75, "O 2p": 18, "S 3p": 1, "the rest": 6}}, "structure": {"cell": {"a": 4.776, "b": 4.896, "c": 7.843, "alpha": 88.21, "beta": 72.61, "gamma": 61.64}, "sites": [["Ba", "1a", 0, 0, 0], ["Cu", "1g", 0, 0.5, 0.5], ["S", "2i", 0.4972, 0.2596, 0.7282], ["O", "2i", 0.1756, 0.7417, 0.3343], ["O", "2i", 0.2431, 0.5175, 0.6621], ["O", "2i", 0.3731, 0.3271, 0.9286], ["O", "2i", 0.4622, 0.0458, 0.3212]], "relaxed_in": "r²SCAN+U (U = 3 eV on Cu)", "starting_structure": "a calculated one from the Alexandria database"}, "ground_state": {"method": "r²SCAN+U", "program": "our DFT code", "energy_above_hull_meV_per_atom": 27, "magnetic_order": "antiferromagnetic", "kind_of_order_is_decided_in_this_method": false}, "notes_on_the_results": {"notes": ["The highest energy at which Ba 5p holds most of the states is −10.40 eV, and the next band begins 0.60 eV above that.", "The remaining notes are on the crystal's structure and ground state.", "The crystal's relaxation began in space group R-3 with 12 atoms in the primitive cell, and didn't keep that symmetry.", "The magnetic order is undecided, since the lowest states are too close to rank with confidence.", "The gap depends on the order: in r²SCAN+U and on the same k-points, another state, with a net moment of 1.0 μB per formula unit, has a gap that is 0.11 eV narrower.", "The electrons with a U may settle in several states, and this is the lowest that a search found in this cell."]}, "run_times": {"this_property": ["Our DFT code, r²SCAN+U single point with density of states, 2 runs (24 atoms, 72 k-points, 672-point k-mesh for the density of states, spin-polarised): 91 s to 3.0 min each on 16 vCPUs (AMD EPYC).", "Of these, the runs added for the analysis of the shells (methods run: r²SCAN+U) used 24 vCPU-minutes.", "Of these, the runs added for the analysis of the band edges (methods run: r²SCAN+U) used 48 vCPU-minutes.", "A calculation may also rest on runs that weren't added for it."]}}